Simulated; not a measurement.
{"formula": "BeGeN2", "space_group": "Pna2_1", "property": "self-trapping of a carrier as a small polaron", "of": {"carrier": "electron"}, "method": {"name": "r²SCAN supercell at one k-point, searched from several distortions in PBEsol, with the carrier's self-interaction avoided by taking its energy from an orbital of the distorted, neutral cell and its forces from a run with a twentieth of it, and corrected for the cell's size", "program": "VASP 6.6.1, with our DFT code for the permittivities, and pydefect 0.10.1 for the correction", "known_error": "In 34 cases in oxides and halides, of which only three were free holes, it agreed with measurement on whether a carrier traps itself."}, "notes": ["A starting distortion around a single atom was calculated for Ge, and for no other element.", "The remaining notes are on the crystal's structure and ground state.", "The gap in r²SCAN is typically 20 to 30% too narrow, by our tests."], "structure": {"cell": {"a": 5.144, "b": 5.906, "c": 4.838}, "sites": [["Be", "4a", 0.0803, 0.1251, 0], ["Ge", "4a", 0.09, 0.6246, -0.0002], ["N", "4a", 0.0739, 0.1171, 0.366], ["N", "4a", 0.0892, 0.6326, 0.3856]], "relaxed_in": "r²SCAN", "starting_structure": "a calculated one from the Materials Project"}, "values": {"trapping_energy_eV": 0.0}, "ground_state": {"method": "r²SCAN", "program": "our DFT code", "energy_above_hull_meV_per_atom": 0, "magnetic_order": "none"}, "notes_on_the_results": {"notes": ["The supercell has 128 atoms, and its images lie 11.3 Å apart. In that cell, at one mean-value k-point, away from Γ, VASP relaxed two starting distortions with PBEsol, in which none bound the electron, and then the likeliest that hadn't stayed localised with r²SCAN. In r²SCAN, at that k-point, the undistorted cell's lowest empty orbital is 69% on N, 25% on Ge and 6% on Be, counting only what lies within spheres about the atoms, which would miss much of it if it is s-like. The electron's level is the energy of the lowest empty orbital of the distorted, neutral cell.", "A localised electron is only metastable, and costs 0.25 eV more than a free one at the conduction-band bottom. So the trapping energy is given as 0. Its level lies 1.32 eV below that edge, and the distortion costs 1.57 eV.", "21% of its orbital is on one N, with 32% in all on two Ge and 21% in all on three more N nearby. The first N's 2 bonds to Be, of 1.76 Å, shorten by 0.08 Å, and its 2 bonds to Ge, of 1.86 Å, lengthen by 0.05 Å. The N moves 0.23 Å relative to those neighbours. Another bond of 2.97 Å, between two Ge, shortens by 0.36 Å.", "These energies already include pydefect's correction for the cell's small size, mostly for the ions' polarisation beyond it. It lowers the electron's energy by 0.18 eV and deepens its level by 0.36 eV, but those parts depend on the supercell, and only the totals belong to the crystal. The correction uses a high-frequency permittivity of 4.8 to 5.0 by axis, and a static permittivity of 8.6 to 9.8 by axis."]}, "run_times": {"this_property": ["Our DFT code, r²SCAN single point (16 atoms, 72 k-points): 6 s on 4 vCPUs (AMD EPYC).", "Our DFT code, r²SCAN DFPT Γ-point phonons, permittivity and Born charges with their ground state (16 atoms, 72 k-points, further k-points of its own for the field's response): 29 s on 16 vCPUs (AMD EPYC).", "pydefect, finite-size charge corrections, 2 runs: 4 to 7 s each on 4 vCPUs (AMD EPYC)."]}}